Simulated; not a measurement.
{"capacitor": "A film of polar (Pca2₁) HfO₂ (111), 6 cation planes thick, at the polar bulk's lattice, between Pd(111) electrodes", "model": "It's a periodic stack at 0 K, which starts as one domain with abrupt, coherent interfaces, though the search may move their outermost anions. One slab of the electrode joins the film's top to the next image's bottom, which shorts the capacitor. The cell's area is 44.9 Å², each plane has 4 of the film's cations, and the electrodes are strained onto it. Unless a change is named, the film starts stoichiometric, with each face ending in a whole plane of O, one for each outermost cation. Its polar axis is at about 55° to its normal. Polarisation is counted from the cubic fluorite's, with every O kept between its two planes of cations.", "method": "Plane-wave PAW DFT in VASP 6.6.1 at 520 eV, with 4 irreducible k-points, Gaussian smearing of 0.15 eV and no spin. For each face the learned potential PET-MAD proposed structures, from a basin-hopping search of the registry and the outermost atoms' places, at one orientation of the electrode. Where it found several low ones, they were ranked by three DFT steps each, in a film of 4 cation planes whose middle was held as in the bulk. The whole stack's atoms and its third cell vector were then relaxed in r²SCAN+rVV10, with PET-MAD proposing the steps. Every other method is a single point on that structure. A barrier is the distance from the Fermi level to the film's band edge, extrapolated to its outermost cations along the straight line of the electrostatic potential at its middle's atoms, whose slope is the field. In a polar (001) fluorite that line is fitted with a tail from each face, which falls to 31% a plane, so its field is the one that the middle would have without the faces' distortions. r²SCAN+rVV10's edges are those of a crystal that repeats the film's middle, on a Γ-centred mesh and without spin–orbit coupling. Each other method's edges are those, moved by its difference from r²SCAN+rVV10 in the bulk. r²SCAN+rVV10, PBEsol, LDA and RPBE, whose gaps are too small, are each self-consistent in the whole stack, as is TASK, whose gap is wider. The values with HSE06's edges keep r²SCAN+rVV10's potential and Fermi level in the stack. The polarisation is the Berry phase of the crystal that repeats the middle, and the displacement field adds the electrons' response to the film's field, by PBEsol's optical permittivity. A layer's offset is null where it lacks a fifth or more of the bulk's anions. A contact is a pair within 1.2 times the sum of its covalent radii, and isn't a bond where anions lie between two metals.", "known_errors": "These ideal interfaces miss our marks against measured ones, which are rough, oxidised and full of defects. Our 52 barriers with HSE06's edges are a mean of 0.6 eV (28%) off, counting three that we couldn't calculate as wholly wrong, and their changes between electrodes 0.47 eV (94%), with 71% of signs right. In GaN the Fermi level always came out too near the valence band, by up to 1.2 eV. In our own tests, HSE06 in the whole stack differed from its edges alone by a mean of 0.15 eV, and by up to 0.7 (25%). An electrode twice as thick moved two stacks' barriers by up to 0.07 eV (3%), and Quantum ESPRESSO matched VASP's PBEsol barriers to a mean of 0.01 eV (under 1%). The barriers' changes on switching also miss our mark. Eight are a mean of 0.7 eV (130%) from measured ones, which is worse than guessing no change. SrRuO₃'s screening length on BaTiO₃ is 2.1 and 3.4 times two measured ones. An electrode twice as thick moved two stacks' changes by 0.05 eV (14 and 10%). Faces of nearly the same energy can have very different barriers, and the search can miss a lower one. Between HfO₂, Hf₀.₅Zr₀.₅O₂ and ZrO₂ on one electrode, beyond the usual shift between those films, 30% of the barriers differed by over 0.25 eV (14% of their mean), and the worst by 2.5 eV, which can reverse the change on switching. So such a difference may come from the face that was found, and not from the film or electrode.", "numerical_checks": "The relaxation took 5 DFT points, and left a largest force of 0.020 eV/Å. A single point with spin ended with moments of up to 0.43 µB, on Pd, and an energy 0.272 eV a cell lower. A finer k-mesh moves PBEsol's barriers by up to 0.015 eV (0.3% of its gap), and the voltage across the film from -0.162 to -0.152 V (by 6%). Spin moves r²SCAN+rVV10's barriers by up to 0.013 eV (0.3% of its gap), and the voltage across the film from -0.169 to -0.174 V (by 2%).", "the_film's_bulk": {"lattice": "stress-free", "atoms_in_its_cell": 12, "that_cell's_r²SCAN+rVV10_edges_A": [5.221, 5.012, 5.035], "angles_deg": [90.0, 90.0, 90.0], "gaps_eV": {"r²SCAN+rVV10": 4.95, "PBEsol": 4.36, "LDA": 4.28, "RPBE": 4.54, "TASK": 5.82, "HSE06": 6.12}, "the_polar_phase's_r²SCAN+rVV10_polarisation_across_the_film_uC_per_cm2": 32.0, "its_PBEsol_optical_permittivity": 5.09}, "the_electrodes": {"crystal": "fcc Pd", "face": "Pd(111)", "r²SCAN+rVV10_bulk_a_b_c_A": [3.899, 3.899, 3.899], "principal_strains_to_fit_the_film_percent": [0.0, -2.6], "atomic_planes": 5, "atoms_in_its_first_plane": {"Pd": 7}}, "on_switching": {"about": "The downward state is the upward one inverted. Each polarity has its own lowest interfaces, so these include any change in their bonding or registry, which a real electrode may not follow. The effective screening length is ε₀ times the barrier's change over the displacement field's, and is negative where that bonding outweighs the imperfect screening.", "either_electrode": {"electron_barrier_with_the_polarisation_pointing_away_less_towards_it_eV": {"r²SCAN+rVV10": 0.17, "PBEsol": 0.16, "LDA": 0.17, "RPBE": 0.16, "TASK": 0.18, "the_methods_agree_in_sign": "yes", "PBEsol_on_a_finer_k-mesh": 0.15, "r²SCAN+rVV10_with_spin": 0.17}, "r²SCAN+rVV10_effective_screening_length_A": 0.025}}, "polarised_upwards": {"outcome": "It stays polar, with 94% of the bulk's polarisation across its middle.", "between_the_outermost_cation_planes_A": 14.67, "barriers_at_the_bottom_and_top_eV": {"HSE06's edges on r²SCAN+rVV10's line-up": {"for_electrons": [3.07, 2.9], "for_holes": [3.04, 3.21]}, "r²SCAN+rVV10": {"for_electrons": [2.65, 2.48], "for_holes": [2.29, 2.46]}, "PBEsol": {"for_electrons": [2.35, 2.19], "for_holes": [2.0, 2.16]}, "LDA": {"for_electrons": [2.28, 2.11], "for_holes": [1.99, 2.15]}, "RPBE": {"for_electrons": [2.47, 2.31], "for_holes": [2.06, 2.22]}, "TASK": {"for_electrons": [3.21, 3.03], "for_holes": [2.6, 2.78]}, "PBEsol_on_a_finer_k-mesh": {"for_electrons": [2.36, 2.21], "for_holes": [1.99, 2.15]}, "r²SCAN+rVV10_with_spin": {"for_electrons": [2.64, 2.46], "for_holes": [2.3, 2.47]}}, "upward_field_in_the_film_MV_per_cm": {"r²SCAN+rVV10": -1.2, "PBEsol": -1.1, "LDA": -1.1, "RPBE": -1.1, "TASK": -1.2}, "r²SCAN+rVV10_in_the_middle": {"upward_polarisation_of_its_structure_at_no_field_uC_per_cm2": 30.2, "upward_displacement_field_uC_per_cm2": 29.7, "strain_across_the_film_percent": 0.1}, "r²SCAN+rVV10_cation_planes_from_the_bottom": {"height_A": [0.0, 2.93, 5.87, 8.81, 11.75, 14.67], "cations'_offset_above_their_layer's_anions_A": [0.13, 0.16, 0.16, 0.16, 0.16, 0.21], "that_offset_in_the_bulk_A": [0.17, 0.17, 0.17, 0.17, 0.17, 0.17], "states_at_the_Fermi_level_per_eV_and_cation": [0.037, 0.0023, 0.00013, 0.00014, 0.0027, 0.039], "cations'_mean_Bader_charge_e": [2.61, 2.66, 2.66, 2.66, 2.66, 2.56]}, "r²SCAN+rVV10_interfaces": {"bottom": {"outermost_cations_to_the_electrode's_first_plane_A": 2.97, "that_plane's_buckling_A": 0.16, "outermost_non-metals'_heights_beyond_those_cations_A": {"O": [0.6, 0.74, 0.89, 1.08]}, "contacts_from_the_film_to_the_electrode": [{"pair": "O–Pd", "per_nm2": 6.7, "shortest_and_mean_A": [2.0, 2.11]}, {"pair": "Hf–Pd", "per_nm2": 26.7, "shortest_and_mean_A": [3.01, 3.42]}], "Bader_charge_of_the_electrode's_nearer_half_e_per_nm2": 0.65, "outermost_non-metals'_mean_Bader_charges_e": {"O": -1.23}, "search": "PET-MAD relaxed 192 structures, and DFT tried 2. In J/m² over the chosen one they had 0.00, 0.01 in r²SCAN+rVV10, roughly, and 0.00, 0.00 on PET-MAD."}, "top": {"outermost_cations_to_the_electrode's_first_plane_A": 2.73, "that_plane's_buckling_A": 0.28, "outermost_non-metals'_heights_beyond_those_cations_A": {"O": [-0.14, 0.58, 0.75, 0.81]}, "contacts_from_the_film_to_the_electrode": [{"pair": "O–Pd", "per_nm2": 6.7, "shortest_and_mean_A": [2.07, 2.13]}, {"pair": "Hf–Pd", "per_nm2": 31.2, "shortest_and_mean_A": [2.85, 3.31]}], "Bader_charge_of_the_electrode's_nearer_half_e_per_nm2": -1.23, "outermost_non-metals'_mean_Bader_charges_e": {"O": -1.25}, "search": "PET-MAD relaxed 192 structures, and DFT tried 3. In J/m² over the chosen one they had 0.00, 0.10, 0.09 in r²SCAN+rVV10, roughly, and 0.00, 0.14, 0.22 on PET-MAD."}}, "r²SCAN+rVV10_structure": {"formula": "O48Hf24Pd35", "cell_A": [[-3.471, 6.199, 0.0], [-7.237, 0.0, 0.0], [-2.4, 1.279, 29.592]], "only_these_atoms_are_printed": "those from 0.7 Å inside the outermost cations' planes to 3.7 Å outside", "atoms_x_y_z_A": "Pd -7.83 4.52 -3.07; Pd -6.39 0.12 -3.04; Pd -1.18 1.86 -2.96; Pd -3.80 0.98 -2.95; Pd -5.24 5.43 -2.94; Pd -5.79 2.76 -2.94; Pd -3.23 3.66 -2.92; O -7.86 4.57 -1.08; O -1.10 1.63 -0.89; O -3.33 4.21 -0.74; O -5.56 1.23 -0.60; O -5.49 5.32 -0.23; Hf -0.05 0.03 -0.17; Hf -3.86 0.04 0.00; Hf -5.12 3.23 0.02; Hf -8.89 3.28 0.14; O -3.42 2.03 0.54; O -4.99 5.52 14.08; Hf -6.68 4.29 14.53; O -8.58 3.53 14.53; Hf -3.22 4.33 14.67; Hf -1.04 1.32 14.73; Hf -4.84 1.41 14.76; O -6.52 0.15 15.25; O -2.91 1.59 15.43; O -4.98 3.44 15.48; Pd -7.23 4.96 17.24; Pd -5.81 0.49 17.35; Pd -7.80 2.31 17.36; Pd -4.64 5.86 17.44; Pd -2.60 4.08 17.45; Pd -3.18 1.40 17.47; Pd -5.23 3.20 17.52"}}, "run_times": ["r²SCAN+rVV10 relaxation of the film's bulk crystal in VASP (12 atoms): 676 s on 32 vCPUs (AMD EPYC).", "r²SCAN+rVV10, PBEsol, LDA, RPBE, TASK band edges of the film's bulk crystal in VASP (12 atoms): 71 s on 32 vCPUs (AMD EPYC).", "HSE06 band edges of the film's bulk crystal in VASP (12 atoms): 1,942 s on 32 vCPUs (AMD EPYC).", "r²SCAN+rVV10 Berry phases and PBEsol optical permittivity of the film's bulk crystal in VASP (12 atoms): 841 s on 32 vCPUs (AMD EPYC).", "r²SCAN+rVV10 relaxation of an electrode's bulk crystal in VASP (4 atoms): 240 s on 16 vCPUs (AMD EPYC).", "search for an interface's structure with the learned potential PET-MAD, 2 runs (71 atoms): 381 to 432 s each on 32 vCPUs (AMD EPYC).", "first relaxation of a capacitor with the learned potential PET-MAD, 5 runs (83 to 107 atoms): 12 to 17 s each on 8 vCPUs (AMD EPYC, Intel Xeon).", "r²SCAN+rVV10 relaxation of a capacitor in VASP, with steps from PET-MAD, 5 runs (83 to 107 atoms): 972 to 2,462 s each on 32 vCPUs (AMD EPYC, Intel Xeon).", "r²SCAN+rVV10 single point of a capacitor in VASP, with Bader charges by critic2 (107 atoms): 1,253 s on 32 vCPUs (Intel Xeon).", "PBEsol, LDA, RPBE single points of a capacitor in VASP (107 atoms): 1,145 s on 32 vCPUs (Intel Xeon).", "PBEsol single point of a capacitor in VASP (107 atoms): 866 s on 32 vCPUs (Intel Xeon).", "r²SCAN+rVV10 single point of a capacitor with spin in VASP (107 atoms): 1,576 s on 32 vCPUs (Intel Xeon).", "TASK single point of a capacitor in VASP (107 atoms): 942 s on 32 vCPUs (Intel Xeon).", "r²SCAN+rVV10 band edges and Berry phase of a crystal that repeats the film's middle in VASP (12 atoms): 88 s on 32 vCPUs (Intel Xeon)."]}